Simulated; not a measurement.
{"formula": "Sc2ZnSn2", "space_group": "P4/mbm", "property": "electric field gradients and quadrupole couplings", "method": {"name": "r²SCAN", "program": "dft", "known_error": "In our tests on 74 crystals, 83 quadrupole couplings of various elements lay typically 10% from the measured ones, and within 25% four times in five, though small ones can be far off."}, "notes": ["The gradients are for atoms at rest. Vzz is the tensor's principal value of largest size. A coupling is the size of eQVzz/h, for the isotope's tabulated quadrupole moment Q (Stone, IAEA, INDC(NDS)-0833, 2021).", "Spin–orbit coupling is left out, which can move the gradients at and beside Sn. In our tests it moved some heavy elements' by next to nothing, and Bi's in Bi₂Se₃ by over half."], "caution": "Some of these results are doubtful; see the notes after them.", "structure": {"cell": {"a": 7.135, "c": 4.321}, "sites": [["Sc", "4g", 0.1697, 0.6697, 0], ["Zn", "2b", 0, 0, 0.5], ["Sn", "4h", 0.3608, 0.8608, 0.5]], "relaxed_in": "r²SCAN", "starting_structure": "a calculated one from the Alexandria database"}, "values": {"sites": {"Sc": {"Vzz_1e21_V_per_m2": 1.96, "asymmetry": 0.79, "Vzz_axis": "at right angles to c", "isotope": "45Sc", "quadrupole_coupling_size_MHz": 10.4, "highest_NQR_line_MHz": 2.09}, "Zn": {"Vzz_1e21_V_per_m2": -0.15, "asymmetry": 0.0, "isotope": "67Zn", "quadrupole_coupling_size_MHz": 0.435, "highest_NQR_line_MHz": 0.13}, "Sn": {"Vzz_1e21_V_per_m2": -16.9, "asymmetry": 0.33}}}, "ground_state": {"method": "r²SCAN", "program": "dft", "energy_above_hull_meV_per_atom": 129, "magnetic_order": "none"}, "notes_on_the_results": {"notes": ["At Zn and Sn, a coarser mesh of k-points may change the gradient by up to a quarter, or by 0.04 × 10²¹ V/m² where it is small."]}, "run_times": {"this_property": ["r²SCAN single point with electric field gradients, 2 runs (10 atoms): 10 s (882 k-points) and 14 s (1,664 k-points) on 16 vCPUs (Intel Xeon)."]}}